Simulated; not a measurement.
{"formula": "Si2CN4", "space_group": "Aea2", "property": "a dopant's or impurity's charge states, levels and formation energy", "of": {"defect": "Ga on C's site"}, "series": ["Guests on C's site in Si2CN4 (Aea2)", "Ga on C's site in different crystals"], "results": {"r²SCAN": {"method": {"name": "r²SCAN supercell at one k-point, searched from several starting structures in PBEsol, corrected for its size, and set against HSE06's band edges, with the energies of the states that are stable or nearly so from a larger supercell of 168 atoms", "program": "VASP 6.6.1 for the supercells and the alignment of the band edges, and our DFT code for the host's permittivities, gap in HSE06 and competing phases, with our own scripts for the search, the relaxations and the size correction", "known_error": "As it's run here, 23 levels of single acceptors were 0.20 eV from measured ones on average, or 48% of their mean depth, and mostly too deep. It gave no value for 1 more, which may be the harder ones. The tests of the method as it's run here weren't blind: the calculation, and our rules for which values count, were refined after results on those cases had been seen, though nothing was fitted to them. With earlier builds and no larger supercell, a blind test missed our pass mark on 15 acceptors, whose depths were 0.20 eV from measured ones on average (75% of the mean depth), and mostly too large. Localised holes have come out as much as 0.8 eV too deep, which for Zn in Ga₂O₃ was 108% of the measured depth. Formation energies were checked only for 8 interstitial 3d metals in Si, and were 0.43 eV (16%) from measured ones on average, and mostly too low.", "formation_energies": "They are VASP's, all lowered by 0.04 eV, which is our DFT code's difference from it on single points at a charge of −1, each with its own elements. That is because VASP's PAW files here are lighter."}, "values": {"host_band_gap_in_HSE06_eV": 5.77, "stable_charges": [0, -1, -3], "further_charges_may_be_stable": true, "transition_levels": [{"charges": "0/-1", "rests_on": "the carrier's orbital in the distorted cell without it, which avoids self-interaction", "above_valence_band_eV": 2.15, "below_conduction_band_eV": 3.62, "kind": "hole localised at the defect"}, {"charges": "-1/-3", "above_valence_band_eV": 4.7, "below_conduction_band_eV": 1.07}], "formation_energy_with_fermi_level_at_valence_band_top_eV": {"0": 4.63, "-1": 6.78, "-2": 11.73, "-3": 16.18}, "formation_energy_with_fermi_level_in_mid_gap_eV": 3.89, "growth_for_these_energies": {"chemical_potentials_from_elements_at_0_K_eV": {"Ga": -1.3, "C": 0.0}, "in_equilibrium_with": ["the phases into which the crystal would decompose, in its place", "elemental C", "solid GaN from the Materials Project"]}, "unpaired_electrons": {"0": 1, "-1": 0, "-3": 0}, "capture_of_a_carrier": {"charge_before": 0, "captures": "electron", "zero_phonon_line_eV": 3.62, "relaxation_energy_eV": 0.76, "mean_phonon_energy_meV": 80, "huang_rhys_factor": 9.5, "classical_barrier_to_nonradiative_capture_eV": 2.71, "emission_peak_if_radiative_eV": 2.86, "emission_width_at_300_K_eV": 0.61}}, "bader_charges": {"method": "Bader's partition of r²SCAN's density in our DFT code, on VASP's structures and spins, in units of e. They are usually much smaller than formal charges.", "by_the_cell's_charge": {"+2": {"guest": 1.77, "atom_that_it_replaces": 1.94, "nearest_neighbours": [{"element": "N", "count": 4, "mean_charge": -1.52, "in_the_perfect_crystal": -1.81}]}, "+1": {"guest": 1.67, "atom_that_it_replaces": 1.94, "nearest_neighbours": [{"element": "N", "count": 3, "mean_charge": -1.49, "in_the_perfect_crystal": -1.81}]}, "−1": {"guest": 1.42, "atom_that_it_replaces": 1.94, "nearest_neighbours": [{"element": "N", "count": 2, "mean_charge": -1.87, "in_the_perfect_crystal": -1.81}]}, "−3": {"guest": 1.42, "atom_that_it_replaces": 1.94, "nearest_neighbours": [{"element": "C", "count": 1, "mean_charge": 1.03, "in_the_perfect_crystal": 1.94}, {"element": "N", "count": 2, "mean_charge": -2.08, "in_the_perfect_crystal": -1.81}]}}}, "second_code": {"method": "Our DFT code repeated the stable states in r²SCAN as single points on VASP's structures and spins, with its own PAW files and its own energies of the elements. It then searched each for a lower electronic state, with the spin free and the atoms held. The structures, the band edges, any change in a larger supercell and any hydrogen-like estimate are taken from the first calculation, so those aren't checked. For a localised carrier only the closed shell at its structure was repeated, since its energy is taken from that.", "levels_above_valence_band": {"(0/−1)": {"VASP_eV": 2.15, "dft_eV": 2.13, "difference_as_percent_of_the_gap": -0.3}, "(−1/−3)": {"VASP_eV": 4.7, "dft_eV": 4.72, "difference_as_percent_of_the_gap": 0.3}}, "formation_energy_from_the_elements_in_mid_gap": {"VASP_eV": 2.63, "dft_eV": 2.6, "difference_as_percent": -1.4}, "search_by_charge": {"+2": "It found no state more than 0.05 eV lower.", "+1": "It found no state more than 0.05 eV lower.", "−1": "It found no state more than 0.05 eV lower.", "−3": "It found no state more than 0.05 eV lower."}}}, "HSE06": {"method": {"name": "HSE06 supercell at one k-point, with the atoms relaxed from where r²SCAN left them after a search in PBEsol, and also from where the other hybrid did, and corrected for its size, with r²SCAN's changes of energy in a larger supercell of 168 atoms", "program": "Our DFT code, after the semilocal runs in VASP 6.6.1, with our own scripts for the search, the relaxations and the size correction", "known_error": "As it's run here, 22 levels of single acceptors were 0.12 eV from measured ones on average, or 29% of their mean depth. It gave no value for 2 more, which may be the harder ones. The tests of the method as it's run here weren't blind: the calculation, and our rules for which values count, were refined after results on those cases had been seen, though nothing was fitted to them. It usually binds a localised hole less deeply than the study in r²SCAN does."}, "values": {"host_band_gap_eV": 5.78, "stable_charges": null, "transition_levels": [{"charges": "+1/0", "above_valence_band_eV": null, "below_conduction_band_eV": null}, {"charges": "0/-1", "above_valence_band_eV": 1.62, "below_conduction_band_eV": 4.16}, {"charges": "-1/-3", "above_valence_band_eV": 4.68, "below_conduction_band_eV": 1.1}], "capture_of_a_carrier": {"charge_before": 0, "captures": "electron", "zero_phonon_line_eV": 4.16, "relaxation_energy_eV": 0.8, "mean_phonon_energy_meV": 88, "huang_rhys_factor": 9.2, "classical_barrier_to_nonradiative_capture_eV": 3.51, "emission_peak_if_radiative_eV": 3.36, "emission_width_at_300_K_eV": 0.65}}}, "DD-RSH-CAM": {"method": {"name": "DD-RSH-CAM supercell at one k-point, with the atoms relaxed from where r²SCAN left them after a search in PBEsol, and also from where the other hybrid did, and corrected for its size, with r²SCAN's changes of energy in a larger supercell of 168 atoms", "program": "Our DFT code, after the semilocal runs in VASP 6.6.1, with our own scripts for the search, the relaxations and the size correction", "known_error": "As it's run here, 20 levels of single acceptors were 0.53 eV from measured ones on average, or 122% of their mean depth, and mostly too deep. We count that as a miss. It gave no value for 4 more, which may be the harder ones. The tests of the method as it's run here weren't blind: the calculation, and our rules for which values count, were refined after results on those cases had been seen, though nothing was fitted to them. Localised holes have come out over 1 eV too deep, which for Li in MgO is over 150% of the measured depth."}, "values": {"host_band_gap_eV": 7.46, "stable_charges": null, "transition_levels": [{"charges": "+1/0", "above_valence_band_eV": null, "below_conduction_band_eV": null}, {"charges": "0/-1", "above_valence_band_eV": 2.73, "below_conduction_band_eV": 4.73}, {"charges": "-1/-3", "above_valence_band_eV": 5.73, "below_conduction_band_eV": 1.73}], "capture_of_a_carrier": {"charge_before": 0, "captures": "electron", "zero_phonon_line_eV": 4.73, "relaxation_energy_eV": 0.93, "mean_phonon_energy_meV": 88, "huang_rhys_factor": 10.5, "classical_barrier_to_nonradiative_capture_eV": 3.9, "emission_peak_if_radiative_eV": 3.8, "emission_width_at_300_K_eV": 0.7}}}}, "agreement": "This defect has no settled list of stable charges in HSE06 or DD-RSH-CAM, so the functionals aren't compared on those, or on whether it has donor or acceptor levels. Of the levels that can be compared, (0/−1) differs most: r²SCAN, HSE06 and DD-RSH-CAM put it 37%, 28% and 37% of the way up their gaps, and differ by 9% of the gap. Levels that aren't settled in HSE06 and DD-RSH-CAM are left out of this comparison, and may differ more. These results aren't independent: the hybrids start from r²SCAN's structures and spins, or from each other's, and try no other charge, and r²SCAN takes HSE06's band edges.", "formation_energy_from_the_elements_in_mid_gap": {"about": "The guest comes from its element at 0 K, and any atom that it replaces returns to its own, so no compound limits their chemical potentials. The Fermi level is in the middle of HSE06's gap, and each method has its own lowest charge there. The elements have r²SCAN's structures and magnetic orders in each method, but for weak moments and moves worth under 0.05 eV, and any change that r²SCAN found in a larger supercell is added in each. Unless it's noted otherwise, the r²SCAN and rev-vdW-DF2 values are VASP's, shifted by our DFT code's difference from it on single points in r²SCAN. The HSE06 value comes from the same code and supercells as its levels, with no dispersion forces. The rev-vdW-DF2 value comes from single points in VASP on r²SCAN's structures and spins, at each charge within 0.5 eV of the lowest in r²SCAN. HSE06's and rev-vdW-DF2's formation energies haven't been checked against measurements.", "r²SCAN": {"program": "VASP, shifted towards our DFT code", "charge": -1, "energy_eV": 2.6}, "HSE06": {"program": "our DFT code", "charge": -1, "energy_eV": 2.75, "by_charge_with_fermi_level_at_valence_band_top_eV": {"0": 4.01, "−1": 5.64, "−3": 14.99}}, "rev-vdW-DF2": {"program": "VASP, shifted towards our DFT code", "charge": -1, "energy_eV": 2.38}, "agreement": {"on_the_sign": "they agree", "spread_eV": 0.37, "spread_as_percent_of_the_mean_size": 14}}, "explaining_quantities": {"about": "These are for the first supercell, and the charges that came out stable, except those whose energy is only an estimate. Each functional relaxes from the last one's structure, and stops once it's predicted to gain under 8 meV more (16 in r²SCAN, after its first step), so distances may be a few hundredths of an Å off its own minimum, or still the last one's. One k-point can split bonds that should be equal, by as much as 6% for a soft centre in a narrow gap, and so a splitting of that size doesn't show a real distortion. A guest's move off its site may be false too. Orbitals are Kohn–Sham ones at the supercell's one k-point, which misses the band edges, and count from that functional's own valence-band top with no correction for the cell's charge, so they aren't transition levels. The nearest atoms needn't all be bonded.", "host_band_edges_on_r²SCAN's_structure_with_the_mean_potentials_aligned": {"r²SCAN": {"valence_band_top_eV": 0.0, "conduction_band_bottom_eV": 4.94}, "HSE06": {"valence_band_top_eV": -0.61, "conduction_band_bottom_eV": 5.17}}, "host_static_permittivity_in_r²SCAN_principal_values": [5.0, 5.1, 8.9], "r²SCAN": {"moments_and_shares": "within VASP's atomic spheres", "nearest_atoms_of_the_replaced_atom_Å": {"N": [1.21, 1.21]}, "by_charge": {"+2": {"is_settled": false, "nearest_atoms_Å": {"N": [1.85, 1.86, 2.14, 2.22]}, "guest_off_its_site_Å": 1.85, "largest_move_of_a_host_atom_Å": 1.21, "the_cell's_moment_μB": 1, "moment_on_the_guest_μB": -0.01, "highest_filled_orbital": {"eV": -0.02, "percent_on_the_guest": 2}, "lowest_empty_orbital": {"eV": 1.53, "percent_on_the_guest": 9}}, "+1": {"is_settled": false, "nearest_atoms_Å": {"N": [1.77, 1.8, 2.01]}, "guest_off_its_site_Å": 0.97, "largest_move_of_a_host_atom_Å": 0.79, "the_cell's_moment_μB": 2, "moment_on_the_guest_μB": 0.0, "highest_filled_orbital": {"eV": -0.04, "percent_on_the_guest": 0}, "lowest_empty_orbital": {"eV": 1.22, "percent_on_the_guest": 9}}, "0": {"nearest_atoms_Å": {"N": [1.68, 1.71]}, "guest_off_its_site_Å": 0.24, "largest_move_of_a_host_atom_Å": 0.77, "percent_of_the_trapped_carrier_on_the_guest": 9}, "-1": {"nearest_atoms_Å": {"N": [1.69, 1.7]}, "guest_off_its_site_Å": 0.09, "largest_move_of_a_host_atom_Å": 0.78, "the_cell's_moment_μB": 0, "highest_filled_orbital": {"eV": 0.84, "percent_on_the_guest": 8}, "lowest_empty_orbital": {"eV": 5.02, "percent_on_the_guest": 0}}, "-3": {"nearest_atoms_Å": {"N": [1.8, 1.92], "C": [2.06]}, "guest_off_its_site_Å": 1.2, "largest_move_of_a_host_atom_Å": 1.34, "the_cell's_moment_μB": 0, "highest_filled_orbital": {"eV": 2.04, "percent_on_the_guest": 17}, "lowest_empty_orbital": {"eV": 4.8, "percent_on_the_guest": 16}}}}, "HSE06": {"moments_and_shares": "Hirshfeld's and Voronoi's, in our DFT code", "nearest_atoms_of_the_replaced_atom_Å": {"N": [1.2, 1.2]}, "by_charge": {"+2": {"is_settled": false, "nearest_atoms_Å": {"N": [1.85, 1.87, 2.12, 2.21]}, "guest_off_its_site_Å": 1.86, "largest_move_of_a_host_atom_Å": 1.23, "the_cell's_moment_μB": 1, "moment_on_the_guest_μB": 0.04, "highest_filled_orbital": {"eV": -0.06, "percent_on_the_guest": 0}, "lowest_empty_orbital": {"eV": 2.55, "percent_on_the_guest": 6}}, "+1": {"is_settled": false, "nearest_atoms_Å": {"N": [1.77, 1.8, 1.99]}, "guest_off_its_site_Å": 0.99, "largest_move_of_a_host_atom_Å": 0.78, "the_cell's_moment_μB": 2, "moment_on_the_guest_μB": 0.09, "highest_filled_orbital": {"eV": -0.05, "percent_on_the_guest": 0}, "lowest_empty_orbital": {"eV": 2.2, "percent_on_the_guest": 7}}, "0": {"is_settled": false, "nearest_atoms_Å": {"N": [1.67, 1.71]}, "guest_off_its_site_Å": 0.19, "largest_move_of_a_host_atom_Å": 0.78, "the_cell's_moment_μB": 1, "moment_on_the_guest_μB": 0.02, "highest_filled_orbital": {"eV": 0.11, "percent_on_the_guest": 8}, "lowest_empty_orbital": {"eV": 1.8, "percent_on_the_guest": 7}}, "-1": {"is_settled": false, "nearest_atoms_Å": {"N": [1.69, 1.69]}, "guest_off_its_site_Å": 0.09, "largest_move_of_a_host_atom_Å": 0.78, "the_cell's_moment_μB": 0, "highest_filled_orbital": {"eV": 0.81, "percent_on_the_guest": 4}, "lowest_empty_orbital": {"eV": 5.9, "percent_on_the_guest": 0}}, "-3": {"is_settled": false, "nearest_atoms_Å": {"N": [1.78, 1.9], "C": [2.06]}, "guest_off_its_site_Å": 1.16, "largest_move_of_a_host_atom_Å": 1.32, "the_cell's_moment_μB": 0, "highest_filled_orbital": {"eV": 2.12, "percent_on_the_guest": 10}, "lowest_empty_orbital": {"eV": 5.7, "percent_on_the_guest": 10}}}}, "DD-RSH-CAM": {"moments_and_shares": "Hirshfeld's and Voronoi's, in our DFT code", "nearest_atoms_of_the_replaced_atom_Å": {"N": [1.19, 1.19]}, "by_charge": {"+3": {"is_settled": false, "nearest_atoms_Å": {"N": [1.85, 2.02, 2.02]}, "guest_off_its_site_Å": 2.33, "largest_move_of_a_host_atom_Å": 1.33, "the_cell's_moment_μB": 2, "moment_on_the_guest_μB": 0.01, "highest_filled_orbital": {"eV": -0.03, "percent_on_the_guest": 0}, "lowest_empty_orbital": {"eV": 4.38, "percent_on_the_guest": 3}}, "+2": {"is_settled": false, "nearest_atoms_Å": {"N": [1.85, 1.89, 2.11, 2.23]}, "guest_off_its_site_Å": 1.84, "largest_move_of_a_host_atom_Å": 1.28, "the_cell's_moment_μB": 1, "moment_on_the_guest_μB": 0.04, "highest_filled_orbital": {"eV": -0.07, "percent_on_the_guest": 0}, "lowest_empty_orbital": {"eV": 4.65, "percent_on_the_guest": 8}}, "+1": {"is_settled": false, "nearest_atoms_Å": {"N": [1.78, 1.79, 1.99]}, "guest_off_its_site_Å": 1.01, "largest_move_of_a_host_atom_Å": 0.74, "the_cell's_moment_μB": 2, "moment_on_the_guest_μB": 0.09, "highest_filled_orbital": {"eV": -0.06, "percent_on_the_guest": 0}, "lowest_empty_orbital": {"eV": 4.24, "percent_on_the_guest": 11}}, "0": {"is_settled": false, "nearest_atoms_Å": {"N": [1.67, 1.73]}, "guest_off_its_site_Å": 0.09, "largest_move_of_a_host_atom_Å": 0.77, "the_cell's_moment_μB": 1, "moment_on_the_guest_μB": 0.04, "highest_filled_orbital": {"eV": 0.12, "percent_on_the_guest": 8}, "lowest_empty_orbital": {"eV": 3.89, "percent_on_the_guest": 12}}, "-1": {"is_settled": false, "nearest_atoms_Å": {"N": [1.68, 1.68]}, "guest_off_its_site_Å": 0.09, "largest_move_of_a_host_atom_Å": 0.74, "the_cell's_moment_μB": 0, "highest_filled_orbital": {"eV": 0.85, "percent_on_the_guest": 4}, "lowest_empty_orbital": {"eV": 7.57, "percent_on_the_guest": 2}}, "-3": {"is_settled": false, "nearest_atoms_Å": {"N": [1.78, 1.89], "C": [2.07]}, "guest_off_its_site_Å": 1.12, "largest_move_of_a_host_atom_Å": 1.24, "the_cell's_moment_μB": 0, "highest_filled_orbital": {"eV": 2.3, "percent_on_the_guest": 10}, "lowest_empty_orbital": {"eV": 7.34, "percent_on_the_guest": 13}}}}}, "structure": {"host": {"relaxed_in": "r²SCAN", "relaxed_by": "our DFT code", "cell": {"a": 5.467, "b": 13.926, "c": 4.85}, "sites": [["Si", "8b", 0.097, 0.2023, 0], ["C", "4a", 0, 0, 0.0491], ["N", "8b", 0.0282, 0.0856, 0.0553], ["N", "8b", 0.1257, 0.228, 0.6543]], "starting_structure": "a calculated one from the Materials Project"}, "defect_in_r²SCAN": {"supercell_vectors_Å": [[10.935, 0.0, 0.0], [5.467, -6.963, -7.274], [5.467, 6.963, -7.274]], "the_16_nearest_atoms_from_the_guest_by_charge_Å": {"+2, not settled": [["N", -1.19, -1.35, 0.42], ["N", -0.81, 1.68, 0.01], ["N", 1.12, -0.26, 1.8], ["N", 1.02, -0.36, -1.94], ["C", 1.08, 0.88, 2.3], ["C", 1.05, 0.81, -2.4], ["N", 1.74, -2.42, 0.44], ["N", -0.92, -2.92, 0.51], ["Si", -2.36, -2.26, -0.34], ["Si", 1.58, -1.98, 2.1], ["N", 1.0, 2.03, 2.62], ["N", 1.02, 1.95, -2.72], ["Si", 0.59, -3.43, -0.32], ["Si", -1.05, 3.38, -0.25], ["N", 0.36, -3.03, -1.96], ["Si", 1.55, -1.98, -2.65]], "+1, not settled": [["N", 0.39, 1.67, -0.44], ["N", 0.89, -1.28, -0.91], ["N", -1.45, -0.67, 1.23], ["C", -2.06, 0.39, 1.54], ["Si", 0.09, -2.78, -1.04], ["Si", -1.55, -2.51, 1.37], ["N", -1.46, -2.95, -0.27], ["N", -2.5, 1.47, 1.75], ["Si", 1.07, 3.13, -0.97], ["N", -0.08, -2.88, 2.17], ["N", -1.84, -0.93, -3.01], ["C", 3.29, 0.28, 1.7], ["C", -2.11, 0.25, -3.12], ["N", 3.14, 1.48, 1.75], ["N", 3.41, -0.92, 1.72], ["N", 1.26, -3.76, -0.23]], "0": [["N", 0.52, -1.6, -0.02], ["N", -0.39, 1.63, -0.29], ["Si", -0.35, -2.97, -0.42], ["Si", 0.54, 3.03, -0.46], ["N", -2.36, -1.17, 2.18], ["C", -2.64, 0.01, 2.2], ["N", 2.51, 1.18, 2.15], ["C", 2.81, 0.01, 2.19], ["C", -2.59, 0.03, -2.65], ["N", -2.4, -1.16, -2.59], ["N", -1.93, -3.17, 0.28], ["C", 2.75, -0.01, -2.64], ["N", 2.55, 1.18, -2.59], ["N", 2.1, 3.18, 0.28], ["N", -2.89, 1.18, 2.25], ["N", -0.6, -3.21, -2.12]], "-1": [["N", -0.43, 1.63, 0.16], ["N", 0.44, -1.63, 0.16], ["Si", -0.41, -2.95, -0.28], ["Si", 0.41, 2.95, -0.29], ["N", -2.46, -1.18, 2.32], ["C", -2.75, -0.01, 2.33], ["C", 2.75, 0.03, 2.35], ["N", 2.49, 1.21, 2.33], ["C", -2.67, 0.03, -2.52], ["C", 2.67, -0.01, -2.53], ["N", -2.49, -1.16, -2.46], ["N", 2.49, 1.18, -2.48], ["N", -2.01, -3.19, 0.41], ["N", 2.01, 3.2, 0.41], ["N", -0.69, -3.23, -1.99], ["N", 0.7, 3.24, -1.99]], "-3": [["N", -1.38, -1.09, 0.39], ["N", 0.09, 1.66, 0.96], ["C", 1.34, 0.0, -1.56], ["N", 1.62, 1.18, -2.07], ["N", 1.89, -1.11, -1.99], ["Si", -0.39, 3.08, 0.17], ["Si", -1.68, -2.66, 0.09], ["C", 1.64, -0.03, 2.95], ["N", -0.42, 3.16, -1.55], ["N", 1.88, -1.21, 2.8], ["Si", 0.9, 2.63, 2.29], ["N", 1.44, 1.14, 3.15], ["Si", 1.13, 2.73, -2.27], ["N", -0.5, -3.79, 0.82], ["N", 2.27, -3.17, 0.85], ["N", -1.88, -3.24, -1.59]]}}}, "notes": {"on all the methods": ["Charges from +3 to −3 were calculated, in a supercell of 84 atoms whose images lie 10.9 Å apart. There, at one mean-value k-point, away from Γ, VASP relaxed 111 defect structures with PBEsol, and then, with r²SCAN, the best at each charge that the defect held. A relaxation stops, often at its first step in the second functional, once it is predicted to gain under 4 meV more in the first or 8 meV in the second (16 after its first step), and that gain is counted. One that runs out of steps may have up to 50 meV left. The size correction (after Kumagai and Oba) uses a static permittivity of 5.0 to 8.9 by axis. Of the structures in PBEsol, 64 began from random distortions, at charges of +2, +1, 0, −1, −2 and −3, and seven of these came to no usable end. Where PBEsol left other forms near the best there, the lowest few were relaxed in r²SCAN too. Last, 14 in PBEsol began from the best structure of a nearby charge. That stage, with its finds carried to nearby charges, lowered the first supercell's own state by 0.49 eV at −3. Since the first supercell's size can decide between close structures, one more of them, at a charge of −3, was relaxed in r²SCAN in a larger one too. No clearly lower state came of that.", "Only the nearest neighbours are listed, so longer bonds may be left out.", "Every value leaves out spin–orbit coupling, which in r²SCAN hardly changes the host's gap.", "The host was relaxed with its symmetry kept. On a coarser k-mesh that both codes took, VASP's gap with the supercell's PAW files differs from our DFT code's in HSE06 by +0.001 eV (+0.0%), and in DD-RSH-CAM by +0.026 eV (+0.4%).", "DD-RSH-CAM's share of exact exchange comes from the electronic permittivity in r²SCAN, and wasn't made self-consistent. Fitted to the screening in the random-phase approximation on r²SCAN's bands, its inverse range is 1.31 Å⁻¹.", "The search can still miss a lower structure. In 91 settled defects of a random sample, twelve further random starting structures at each charge that they held lowered the least energy at some Fermi level by over 0.1 eV in 11, in r²SCAN's first supercell. The median of those falls was 0.4 eV (17% of the gap), and the largest 1.9 eV. Counting unstable charges too, 27 of 424 states fell by over 0.1 eV. This record's values include no such further random structures.", "At a charge of −3, the stage with random starts replaced the search's earlier state, for a gain of under 0.5 eV. That earlier state may not have gone on to any larger supercell or hybrid, where it could be the lower. ", "To scale any error here, 0.1 eV is 1.7% of this crystal's gap in HSE06. The tests and other runs of ours that the methods' notes cite mostly used earlier builds of the programs."], "on r²SCAN": ["Aligned by the mean electrostatic potential, HSE06's valence-band top lies 0.61 eV below r²SCAN's, and its conduction-band bottom 0.23 eV above r²SCAN's, whose gap is 4.94 eV with the supercell's settings. Unless it is said below, a deep level stays put while those edges move, so its depth changes by that edge's shift.", "With r²SCAN, VASP also relaxed the states that are stable or nearly so in a larger supercell, of 168 atoms whose images lie 13.9 Å apart, and corrected them likewise. That changed their energies by −0.13 eV at +2, −0.07 eV at +1, −0.08 eV at 0 with the hole trapped, +0.01 eV at −1, +0.04 eV at −2 and −0.01 eV at −3. The results include those changes, while the structures and the relaxation that follows a capture are the first cell's. Any other charge takes the change of the nearest one that was repeated without a trapped carrier. Counting from the valence-band top, the first cell alone gave (+2/+1) at 0.32 eV; (+1/0) unsettled at 0.80 eV; (0/−1) at 2.06 eV; (−1/−3) at 4.71 eV. Not all of that is settled.", "At the level (0/−1) the hole is localised on and around one N (one with 1 Ga and 1 Si neighbours). Its energy is taken from the orbital that it empties, in the distorted cell with that orbital filled, since r²SCAN would spread it out, and moves with the valence-band top from r²SCAN to HSE06. The level (−1/−3) takes more than one electron at once (negative U), and there the charge −2 lies 0.25 eV higher.", "At a charge of −1, it has 2 N at 1.69 Å, where C had 2 N at 1.20 Å, and 2 N atoms have moved 0.8 Å away from the defect's site. At a charge of +1, with two unpaired electrons and 78% of the atoms' spin on two N, it has 3 N at 1.77 to 2.01 Å, where C had 2 N at 1.20 Å, and lies 1.0 Å off the site, and 2 N atoms have moved 0.6 to 0.8 Å off their sites. At a charge of −3, it has 2 N at 1.80 to 1.92 Å and 1 C at 2.06 Å, where C had 2 N at 1.20 Å, and lies 1.2 Å off the site, and one N atom has moved 1.3 Å away from the defect's site. At a charge of +2, with one unpaired electron and 81% of the atoms' spin on one N, it has 4 N at 1.85 to 2.22 Å, where C had 2 N at 1.20 Å, and lies 1.9 Å off the site, and one N atom has moved 1.2 Å away from the defect's site, and two N have formed a bond of 1.60 Å. At a charge of 0 the defect has the localised hole. 51% of its orbital is on one N, with 30% in all on two more N and 9% on one Ga nearby. The first N's bond to Si, of 1.64 Å, lengthens by 0.05 Å, and its bond to Ga, of 1.69 Å, lengthens by 0.01 Å. The N moves 0.37 Å relative to those neighbours.", "By these energies the crystal can't form from N₂ at 1000 K and 1 bar (−1.03 eV for N), so, of the growths that its competing phases allow, the one that needs the least of that gas is taken, whether or not it is the best. These energies put the crystal 82 meV per atom above its competing phases of other formulas, so it is taken as level with them, which narrows the chemical potentials' range or fixes them.", "At a charge of 0 the defect can capture an electron from the conduction-band bottom, which frees 3.62 eV. The atoms then move, by 2.1 amu^½ Å in mass-weighted distance, and give 0.76 eV to phonons, so the emission peaks at 2.86 eV. Of that relaxation, 0.28 eV is the correction for the cell's size, mostly for the ions' polarisation beyond it. The motion and its forces are only those within the cell. By the forces that set off that motion, the phonons' mean energy is 80 meV, and so the Huang–Rhys factor is 9.5. That makes the band 0.58 eV wide at half its height in the cold, and 0.61 eV at 300 K. The two states' parabolas cross 2.7 eV up, which is the classical barrier to capture without light. Any error in HSE06's gap passes into these energies. Stiff modes rule the phonons' mean energy, so the Huang–Rhys factor is a lower bound. The electron is taken from its band's edge, though by this method it first traps itself in this crystal, by 1.38 eV, which would lower the zero-phonon line by as much. In our tests of an earlier version of this method in GaN, emission peaks were 0.15 to 0.9 eV too low, or 4 to 26% of its gap.", "The search stops at a charge of −3, though the defect may have room for more electrons. So a level may be missing, and the formation energy too high where the Fermi level is high.", "At a charge of +2 the last hole lies on the host, is repelled by the defect, and is bound by less than the valence-band top moves from r²SCAN to HSE06, so that charge isn't counted. At a charge of +1, but for the move of the valence-band top to HSE06's, holes are bound hardly more deeply than in the perfect crystal, if at all, and may lie on the host. So that charge isn't counted. By this method a hole also traps itself in the perfect crystal, by 0.30 eV, so no more than the rest of its depth binds it to the defect. Whether a charge more positive than 0 is stable isn't known, since that turns on an energy that this method can't give.", "These numbers aren't settled, and are only for information. With the Fermi level at the valence-band top, the formation energy came out at 3.46 eV at a charge of +2 and 3.84 eV at +1. Counted from the valence-band top, the runs put the level (+2/+1) at 0.38 eV and the level (+1/0) at 0.79 eV.", "With the Fermi level less than 0.38 eV below the conduction-band bottom its energy is below zero, so it would form until it had pushed the Fermi level back. No growth is in equilibrium with so unstable a crystal. ", "The supercell's shape and volume were held, and the strain around this Ga reaches its images, so the formation energies may be too high or too low.", "The size correction reaches 2.0 eV in the first supercell, so the energy at a charge of −3 is less sure. By this method, the last electron at a charge of −3 is bound hardly more deeply, if at all, than one that traps itself in the perfect crystal, which gains 1.38 eV with its self-interaction avoided. So it may belong or pass to the host, and that charge may not be stable. HSE06 often makes so wide a gap too narrow, by a few tenths of an eV or, in the widest, by over 2 eV, so levels may lie further from one edge or both than is given, and one just inside the true gap may be missed. The edges' error also passes into the formation energies of charged states, and of those with a shallow or localised carrier.", "The chemical potentials rest on energies at 0 K in r²SCAN, by our DFT code, of the elements, the host and any competing phases, each relaxed within its symmetry and searched for lower magnetic states in small cells. Those phases were picked from lists of known and predicted crystals by earlier calculations and learned potentials' estimates, so one may have been missed. Unmeasured cells that seem to be only the host with a little of the guest weren't counted.", "The formation energy depends only on the difference between the two chemical potentials, and other pairs may give the same."], "on HSE06": ["Our DFT code then relaxed the perfect cell and eleven of the defect's structures in HSE06, on the same lattice. The perfect cell's atoms moved by up to 0.01 Å, which gained 0.07 eV, and the defect's structures were given the same moves beforehand. The valence-band top and the gap of 5.78 eV are HSE06's by our DFT code for the crystal's own cell, whose atoms were relaxed likewise, but on a k-mesh and with its symmetry kept. That widened the gap by 0.01 eV.", "The study in r²SCAN has these doubts. At a charge of +2 the last hole lies on the host, is repelled by the defect, and is bound by less than the valence-band top moves from r²SCAN to HSE06, so that charge isn't counted. At a charge of +1, but for the move of the valence-band top to HSE06's, holes are bound hardly more deeply than in the perfect crystal, if at all, and may lie on the host. So that charge isn't counted. By this method a hole also traps itself in the perfect crystal, by 0.30 eV, so no more than the rest of its depth binds it to the defect. Whether a charge more positive than 0 is stable isn't known, since that turns on an energy that this method can't give. The hybrid started only from its structures and what those became in the other hybrid, so a level beside a charge of +1 isn't settled here either.", "A charge of +2 isn't counted, since in r²SCAN the last carrier at +2 lies on the host, and is repelled by the defect.", "At each structure's end our DFT code searched for a lower electronic state, with the net spin free. The atoms were held in that search, so it can miss a state that is lower only once they have moved. For the states that count it found none more than 0.03 eV lower.", "At a charge of +3 the defect was also relaxed from the structure and spin that it has in DD-RSH-CAM, which gave the state that counts, whose gain on relaxing is from there. At a charge of 0 the defect was also relaxed from the structure and spin that it has in DD-RSH-CAM, which gave no clearly lower state that it holds tightly.", "With r²SCAN, VASP also relaxed the states that are stable or nearly so in a larger supercell, of 168 atoms whose images lie 13.9 Å apart, and corrected them likewise. That changed their energies by −0.13 eV at +2, −0.07 eV at +1, −0.08 eV at 0, +0.01 eV at −1, +0.04 eV at −2 and −0.01 eV at −3. HSE06 wasn't run in that cell, and its energies at those charges are given the same changes. Any other charge takes the change of the nearest one that was repeated without a trapped carrier. Where its own hole is spread and not trapped, that state takes the change of the one without it.", "As the Fermi level rises through the gap, the defect's charge seems to go from +2 to +1, then 0, then −1, then −3. (+2/+1) isn't settled, and came out 0.54 eV above the valence-band top and 5.24 eV below the conduction-band bottom. (+1/0) isn't settled, and came out 1.12 eV above the valence-band top and 4.66 eV below the conduction-band bottom. (0/−1) lies 1.62 eV above the valence-band top and 4.16 eV below the conduction-band bottom. (−1/−3) lies 4.68 eV above the valence-band top and 1.10 eV below the conduction-band bottom. It takes more than one electron at once (negative U), and there the charge −2 lies 0.32 eV higher.", "Counting from the valence-band top, the study from r²SCAN's energies, in HSE06's gap of 5.77 eV on r²SCAN's structure, has (+2/+1) at 0.38 eV; (+1/0) unsettled at 0.78 eV; (0/−1) at 2.15 eV; (−1/−3) at 4.70 eV. That study's energy at a charge of 0 isn't plain r²SCAN's, whose self-interaction tends to spread a carrier. The trapped hole's energy is taken from its orbital, as calculated in the same structure without that carrier. Not all of that study's levels are settled.", "At a charge of −1, it has 2 N at 1.69 Å, where C had 2 N at 1.20 Å, and 2 N atoms have moved 0.8 Å away from the defect's site. At a charge of 0, with one unpaired electron and 62% of the atoms' spin on one N, it has 2 N at 1.67 to 1.71 Å, where C had 2 N at 1.20 Å, and 2 N atoms have moved 0.7 to 0.8 Å away from the defect's site. At a charge of +1, with two unpaired electrons and 76% of the atoms' spin on two N, it has 3 N at 1.77 to 1.99 Å, where C had 2 N at 1.20 Å, and lies 1.0 Å off the site, and 2 N atoms have moved 0.6 to 0.8 Å off their sites. At a charge of −3, it has 2 N at 1.78 to 1.90 Å and 1 C at 2.06 Å, where C had 2 N at 1.20 Å, and lies 1.2 Å off the site, and one N atom has moved 1.3 Å away from the defect's site. At a charge of +2, with one unpaired electron and 79% of the atoms' spin on one N, it has 4 N at 1.85 to 2.21 Å, where C had 2 N at 1.20 Å, and lies 1.9 Å off the site, and one N atom has moved 1.2 Å away from the defect's site, and two N have formed a bond of 1.57 Å.", "The defect's own relaxation in HSE06 gained 0.09 eV at +3, 0.04 eV at +2, 0.02 eV at +1, 0.03 eV at 0, 0.01 eV at −1, 0.05 eV at −2 and 0.04 eV at −3. With self-interaction taken out, the study in r²SCAN traps a hole 2.15 eV from the valence-band top, at a charge of 0. Methods can differ by half an eV or more on such a carrier, even on one structure.", "At a charge of 0 the defect can capture an electron from the conduction-band bottom, which frees 4.16 eV. The atoms then move, by 2.1 amu^½ Å in mass-weighted distance, and give 0.80 eV to phonons, so the emission peaks at 3.36 eV. Of that relaxation, 0.28 eV is the correction for the cell's size, mostly for the ions' polarisation beyond it. The motion and its forces are only those within the cell. By the forces that set off that motion, the phonons' mean energy is 88 meV, and so the Huang–Rhys factor is 9.2. That makes the band 0.63 eV wide at half its height in the cold, and 0.65 eV at 300 K. The two states' parabolas cross 3.5 eV up, which is the classical barrier to capture without light. Any error in HSE06's gap passes into these energies. Stiff modes rule the phonons' mean energy, so the Huang–Rhys factor is a lower bound. This hybrid's light, as it's calculated here, wasn't checked against measurement.", "The search stops at a charge of −3, though the defect may have room for more electrons. So a level may be missing where the Fermi level is high.", "In the study in r²SCAN, the last electron at a charge of −3 is bound hardly more deeply, if at all, than one that traps itself in the perfect crystal, which gains 1.38 eV with its self-interaction avoided. So it may belong or pass to the host, and that charge may not be stable. HSE06 often makes so wide a gap too narrow, by a few tenths of an eV or, in the widest, by over 2 eV, so levels may lie further from one edge or both than is given, and one just inside the true gap may be missed.", "The search can miss holes that are trapped on separate anions, and the hybrid was given a further start for them only where its notes say so, on one choice of atoms. So a state with several holes may lie lower than any here, by some tenths of an eV or more, which would move or add levels on the valence band's side."], "on DD-RSH-CAM": ["Our DFT code then relaxed the perfect cell and ten of the defect's structures in DD-RSH-CAM, on the same lattice. The perfect cell's atoms moved by up to 0.05 Å, which gained 0.35 eV, and the defect's structures were given the same moves beforehand. The valence-band top and the gap of 7.46 eV are DD-RSH-CAM's by our DFT code for the crystal's own cell, whose atoms were relaxed likewise, but on a k-mesh and with its symmetry kept. That widened the gap by 0.04 eV. DD-RSH-CAM's share of exact exchange falls from 100% at short range to 30% at long range, which is the inverse of the crystal's electronic permittivity, and is half way between at 0.4 Å.", "The study in r²SCAN has these doubts. At a charge of +2 the last hole lies on the host, is repelled by the defect, and is bound by less than the valence-band top moves from r²SCAN to HSE06, so that charge isn't counted. At a charge of +1, but for the move of the valence-band top to HSE06's, holes are bound hardly more deeply than in the perfect crystal, if at all, and may lie on the host. So that charge isn't counted. By this method a hole also traps itself in the perfect crystal, by 0.30 eV, so no more than the rest of its depth binds it to the defect. Whether a charge more positive than 0 is stable isn't known, since that turns on an energy that this method can't give. The hybrid started only from its structures and what those became in the other hybrid, so a level beside a charge of +1 isn't settled here either.", "A charge of +3 or +2 isn't counted, since in r²SCAN the last carrier at +2 lies on the host, and is repelled by the defect.", "At each structure's end our DFT code searched for a lower electronic state, with the net spin free. The atoms were held in that search, so it can miss a state that is lower only once they have moved. At a charge of +3 the state that counts is that search's, with two unpaired electrons, and lies 2.13 eV below the state with no net spin from which the search began, which is part of its gain on relaxing.", "At a charge of 0 the defect was also relaxed from the structure and spin that it has in HSE06, which gave no clearly lower state that it holds tightly.", "With r²SCAN, VASP also relaxed the states that are stable or nearly so in a larger supercell, of 168 atoms whose images lie 13.9 Å apart, and corrected them likewise. That changed their energies by −0.13 eV at +2, −0.07 eV at +1, −0.08 eV at 0, +0.01 eV at −1, +0.04 eV at −2 and −0.01 eV at −3. DD-RSH-CAM wasn't run in that cell, and its energies at those charges are given the same changes. Any other charge takes the change of the nearest one that was repeated without a trapped carrier. Where its own hole is spread and not trapped, that state takes the change of the one without it.", "As the Fermi level rises through the gap, the defect's charge seems to go from +3 to +2, then +1, then 0, then −1, then −3. (+3/+2) isn't settled, and came out 0.65 eV above the valence-band top and 6.81 eV below the conduction-band bottom. (+2/+1) isn't settled, and came out 1.23 eV above the valence-band top and 6.23 eV below the conduction-band bottom. (+1/0) isn't settled, and came out 2.27 eV above the valence-band top and 5.19 eV below the conduction-band bottom. (0/−1) lies 2.73 eV above the valence-band top and 4.73 eV below the conduction-band bottom. (−1/−3) lies 5.73 eV above the valence-band top and 1.73 eV below the conduction-band bottom. It takes more than one electron at once (negative U), and there the charge −2 lies 0.29 eV higher.", "Counting from the valence-band top, the study from r²SCAN's energies, in HSE06's gap of 5.8 eV, has (+2/+1) at 0.38 eV; (+1/0) unsettled at 0.78 eV; (0/−1) at 2.15 eV; (−1/−3) at 4.70 eV. That puts (+2/+1) 5.39 eV, (0/−1) 3.62 eV and (−1/−3) 1.07 eV below HSE06's conduction-band bottom. That study's energy at a charge of 0 isn't plain r²SCAN's, whose self-interaction tends to spread a carrier. The trapped hole's energy is taken from its orbital, as calculated in the same structure without that carrier. Not all of that study's levels are settled.", "At a charge of −1, it has 2 N at 1.68 Å, where C had 2 N at 1.19 Å, and 2 N atoms have moved 0.7 Å away from the defect's site. At a charge of 0, with one unpaired electron and 73% of the atoms' spin on one N, it has 2 N at 1.67 to 1.73 Å, where C had 2 N at 1.19 Å, and 2 N atoms have moved 0.7 to 0.8 Å away from the defect's site. At a charge of +1, with two unpaired electrons and 80% of the atoms' spin on two N, it has 3 N at 1.78 to 1.99 Å, where C had 2 N at 1.19 Å, and lies 1.0 Å off the site, and 2 N atoms have moved 0.6 to 0.7 Å off their sites. At a charge of −3, it has 2 N at 1.78 to 1.89 Å and 1 C at 2.07 Å, where C had 2 N at 1.19 Å, and lies 1.1 Å off the site, and one N atom has moved 1.2 Å away from the defect's site. At a charge of +2, with one unpaired electron and 82% of the atoms' spin on one N, it has 4 N at 1.85 to 2.23 Å, where C had 2 N at 1.19 Å, and lies 1.8 Å off the site, and one N atom has moved 1.3 Å away from the defect's site, and two N have formed a bond of 1.55 Å.", "The defect's own relaxation in DD-RSH-CAM gained 2.97 eV at +3, 0.19 eV at +2, 0.12 eV at +1, 0.22 eV at 0, 0.10 eV at −1, 0.28 eV at −2 and 0.27 eV at −3. With self-interaction taken out, the study in r²SCAN traps a hole 2.15 eV from the valence-band top, at a charge of 0. Methods can differ by half an eV or more on such a carrier, even on one structure.", "At a charge of 0 the defect can capture an electron from the conduction-band bottom, which frees 4.73 eV. The atoms then move, by 2.9 amu^½ Å in mass-weighted distance, and give 0.93 eV to phonons, so the emission peaks at 3.80 eV. Of that relaxation, 0.28 eV is the correction for the cell's size, mostly for the ions' polarisation beyond it. The motion and its forces are only those within the cell. By the forces that set off that motion, the phonons' mean energy is 88 meV, and so the Huang–Rhys factor is 11. That makes the band 0.67 eV wide at half its height in the cold, and 0.70 eV at 300 K. The two states' parabolas cross 3.9 eV up, which is the classical barrier to capture without light. Any error in DD-RSH-CAM's gap passes into these energies. Stiff modes rule the phonons' mean energy, so the Huang–Rhys factor is a lower bound. This hybrid's light, as it's calculated here, wasn't checked against measurement.", "The search stops at a charge of −3, though the defect may have room for more electrons. So a level may be missing where the Fermi level is high.", "In the study in r²SCAN, the last electron at a charge of −3 is bound hardly more deeply, if at all, than one that traps itself in the perfect crystal, which gains 1.38 eV with its self-interaction avoided. So it may belong or pass to the host, and that charge may not be stable.", "The search can miss holes that are trapped on separate anions, and the hybrid was given a further start for them only where its notes say so, on one choice of atoms. So a state with several holes may lie lower than any here, by some tenths of an eV or more, which would move or add levels on the valence band's side."]}, "run_times": ["HSE06 single point, with a search for lower states, in our DFT code, 2 runs (84 atoms): 86 to 339 s each on 8 vCPUs (AMD EPYC, Intel Xeon).", "HSE06 relaxation, with a search for lower states, in our DFT code, 12 runs (84 atoms): 332 to 1,373 s each on 8 vCPUs (AMD EPYC, Intel Xeon).", "HSE06 band edges of the host in our DFT code (14 atoms): 15 s on 16 vCPUs (AMD EPYC).", "HSE06 relaxation of the host's own cell in our DFT code (14 atoms): 46 s on 8 vCPUs (Intel Xeon).", "HSE06 band edges of the host in our DFT code (14 atoms): 40 s on 8 vCPUs (AMD EPYC).", "DD-RSH-CAM single point, with a search for lower states, in our DFT code, 2 runs (84 atoms): 132 to 1,640 s each on 8 vCPUs (AMD EPYC, Intel Xeon).", "DD-RSH-CAM relaxation, with a search for lower states, in our DFT code, 12 runs (84 atoms): 698 to 6,316 s each on 8 vCPUs (AMD EPYC, Intel Xeon).", "DD-RSH-CAM band edges of the host in our DFT code (14 atoms): 22 s on 16 vCPUs (AMD EPYC).", "DD-RSH-CAM relaxation of the host's own cell in our DFT code (14 atoms): 86 s on 8 vCPUs (AMD EPYC).", "DD-RSH-CAM band edges of the host in our DFT code (14 atoms): 120 s on 8 vCPUs (Intel Xeon).", "HSE06 single point of a reference in our DFT code, 2 runs (4 atoms): 26 to 38 s each on 8 vCPUs (AMD EPYC).", "r²SCAN single point, with a search for lower states, in our DFT code, 6 runs (84 atoms): 43 to 94 s each on 8 vCPUs (AMD EPYC).", "r²SCAN single point of a reference in our DFT code, 2 runs (4 atoms): 4 s each on 8 vCPUs (AMD EPYC)."]}